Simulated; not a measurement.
{"formula": "Ba2IrZn2", "space_group": "C2/m", "property": "electric field gradients and quadrupole couplings", "method": {"name": "r²SCAN", "program": "dft", "known_error": "These runs use's own PAW data, which differ from the ground state's."}, "notes": ["The gradients are for atoms at rest. Vzz is the tensor's principal value of largest size. A coupling is the size of eQVzz/h, for the isotope's tabulated quadrupole moment Q (Stone, IAEA, INDC(NDS)-0833, 2021). A site's number counts its element's sites in the structure's order.", "Spin–orbit coupling is left out, which can move the gradients at and beside Ir. In our tests it moved some heavy elements' by next to nothing, and Bi's in Bi₂Se₃ by over half."], "caution": "Some of these results are doubtful; see the notes after them.", "values": {"sites": {"Ba1": {"Vzz_1e21_V_per_m2": -4.6, "asymmetry": 0.4, "isotope": "137Ba", "quadrupole_coupling_size_MHz": 26.3, "highest_NQR_line_MHz": 13.5}, "Ba2": {"Vzz_1e21_V_per_m2": -9.65, "asymmetry": 0.14, "isotope": "137Ba", "quadrupole_coupling_size_MHz": 55.1, "highest_NQR_line_MHz": 27.6}, "Ir": {"Vzz_1e21_V_per_m2": 18.6, "asymmetry": 0.51, "Vzz_axis": "at 88° to its shortest bond (to Zn)", "isotope": "191Ir", "quadrupole_coupling_size_MHz": 366, "highest_NQR_line_MHz": 191}, "Zn1": {"Vzz_1e21_V_per_m2": 8.46, "asymmetry": 0.27, "isotope": "67Zn", "quadrupole_coupling_size_MHz": 25.0, "highest_NQR_line_MHz": 7.38}, "Zn2": {"Vzz_1e21_V_per_m2": -9.55, "asymmetry": 0.12, "isotope": "67Zn", "quadrupole_coupling_size_MHz": 28.2, "highest_NQR_line_MHz": 8.42}}}, "structure": {"cell": {"a": 12.259, "b": 4.289, "c": 12.332, "beta": 114}, "sites": [["Ba", "4i", 0.0889, 0, 0.383], ["Ba", "4i", 0.2974, 0, 0.8743], ["Ir", "4i", 0.4298, 0, 0.189], ["Zn", "4i", 0.034, 0, 0.903], ["Zn", "4i", 0.3683, 0, 0.3556]], "relaxed_in": "r²SCAN", "starting_structure": "a calculated one from the Alexandria database"}, "ground_state": {"method": "r²SCAN", "program": "dft", "energy_above_hull_meV_per_atom": 61, "magnetic_order": "none"}, "notes_on_the_results": {"notes": ["By Löwdin's projections in the DFT code, Ir's d orbitals hold 8.48 electrons, and dxy + dx²−y² − (dxz + dyz)/2 − dz² is −0.03, with z along the axis of Vzz. These counts move charge from anions to cations, so they compare only between sites with like neighbours, and to about 0.03 electron. A positive imbalance makes Vzz more positive, but uneven p orbitals, which aren't counted, often outweigh it.", "The gradient at Ir is less sure than the known error says.", "At Ba1, Ba2, Zn1 and Zn2, a coarser mesh of k-points may change the gradient by up to a quarter, or by 0.04 × 10²¹ V/m² where it is small."]}, "run_times": {"this_property": ["r²SCAN single point with electric field gradients (10 atoms, 1,440 k-points): 59 s on 16 vCPUs (Intel Xeon).", "r²SCAN single point with electric field gradients on a coarser k-mesh as a check (10 atoms, 675 k-points): 3.4 min on 4 vCPUs (Intel Xeon).", "r²SCAN single point (10 atoms, 320 k-points): 22 s on 16 vCPUs (AMD EPYC).", "Together these used 35 vCPU-minutes."]}}